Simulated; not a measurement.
{"formula": "CmCl5", "space_group": "P-1", "property": "relaxed structure and formation energy", "method": {"name": "r²SCAN+rVV10", "program": "dft", "known_error": "On compounds of Pa to Cm in our tests, with or without rVV10, it missed over 50 measured formation enthalpies by 0.07 to 0.08 eV per atom and 147 volumes by 2.2% on average."}, "notes": ["DFT took every step of the relaxation. No distortion of lower symmetry was looked for, except any that an order of spins or orbitals brings, so the crystal may be unstable against one.", "The values with spin–orbit coupling rest on a further run, with no atom moved and the spins started along c. All the others leave it out. With Pa to Cm we haven't tested the coupling's effect on the formation energy against measurement, and it can differ much between functionals and between programs.", "The hull is built from a list of measured and predicted phases of these elements, in the same method. Most of those were relaxed by a learned potential and then loosely by DFT, which in a few left the potential's cell as it was.", "In our tests the cohesive energies of Th to Cm missed by up to 1 eV per atom.", "The density takes Cm's mass number as 247.", "A label such as Cl1 counts that element's sites, in the structure's order.", "Rough estimates, from structures that learned potentials relaxed, put some other structures of this formula higher, and DFT didn't calculate them.", "Nearly all the compounds of Cm from which the hull is built are copies of like elements' compounds, so a missing competing phase is likelier than usual.", "A partly filled 5f shell has several states in r²SCAN, and a calculation can end in one that is up to 0.1 eV per atom above the lowest, with another gap and another ranking of the magnetic orders.", "The moments on curium are the spins alone, without the orbital moment, which opposes the spin and is usually as large or larger. The real moments on curium, and their order, may be quite different, or they may vanish.", "Curium has no stable isotope, so this crystal is radioactive.", "r²SCAN+rVV10 can choose the wrong magnetic order, or give one to a crystal that really has none."], "values": {"formation_energy_eV_per_atom": -1.735, "energy_above_hull_meV_per_atom": 88, "cohesive_energy_eV_per_atom": 3.52, "band_gap_eV": 3.15, "gap_is_direct": false, "least_direct_gap_eV": 3.16, "density_g_per_cm3": 4.0, "volume_Å3_per_atom": 29.36, "magnetic_order": "antiferromagnetic", "kind_of_order_is_decided_in_this_method": true, "net_moment_μB_per_formula_unit": 0.0, "formation_energy_with_spin_orbit_eV_per_atom": -1.721, "band_gap_with_spin_orbit_eV": 3.09, "dimensions_of_bonding": 2, "is_polar": false, "nearest_neighbours_Å": {"Cl–Cl": 2.01, "Cm–Cl": 2.69}, "neighbours": {"Cm": "6 Cl (2 at 2.69, 2 at 2.71 and 2 at 2.72 Å) [CmCl₆ octahedron, angles 83 to 97°]", "Cl1": "2 Cm at 2.69 Å (180° apart)", "Cl2": "1 Cl at 2.01 Å", "Cl3": "2 Cm at 2.71 and 2.72 Å (97° apart)"}, "lowest_mixture_of_other_formulas": [{"formula": "CmCl3", "space_group": "P6_3/m", "share_of_atoms": 0.667, "formation_energy_eV_per_atom": -2.631}, {"formula": "Cl2", "space_group": "Cmce", "share_of_atoms": 0.333, "formation_energy_eV_per_atom": -0.207, "structure_is_from": "the Materials Project"}], "energy_above_that_mixture_meV_per_atom": 88}, "structure": {"cell": {"a": 4.07, "b": 5.383, "c": 8.12, "alpha": 94.5, "beta": 96.62, "gamma": 90.44}, "sites": [["Cm", "1a", 0, 0, 0], ["Cl", "1c", 0, 0.5, 0], ["Cl", "2i", 0.1148, 0.3631, 0.5599], ["Cl", "2i", 0.4494, 0.9658, 0.7761]], "relaxed_in": "r²SCAN+rVV10", "before_relaxation": {"source": "a guess, made by putting other elements into another crystal's structure, with its cell estimated from like compounds, by learned potentials and a fit to DFT's volumes", "space_group": "P-1", "cell": {"a": 4.089, "b": 5.387, "c": 9.573, "alpha": 93.29, "beta": 100.2, "gamma": 90.43}, "sites": [["Cm", "1a", 0, 0, 0], ["Cl", "1c", 0, 0.5, 0], ["Cl", "2i", 0.0975, 0.3703, 0.5652], ["Cl", "2i", 0.4141, 0.9827, 0.813]]}}, "notes_on_the_results": {"notes": ["Through its 6 Cl, Cm shares edges with 2 Cm, and corners with 2 Cm (Cm–Cl–Cm 180°).", "The strongest bonds, judged by their lengths, form layers and separate Cl₂ groups, and the shortest contact between those is Cl–Cl at 3.10 Å.", "The formation energy is relative to antiferromagnetic distorted double hcp Cm and Cl₂ molecules.", "Its gap is called direct or indirect in the zone of the magnetic cell, which is twice as large as the crystal's primitive cell and folds its bands. r²SCAN puts the filled 5f levels of curium too high and the empty ones too low, so the real gap may be much wider than r²SCAN's, as it was by 1.5 to 2 eV in our tests of three dioxides."]}, "run_times": {"relaxation_and_ground_state": ["r²SCAN+rVV10 single point, 8 runs (6 atoms, spin-polarised): from 25 s (72 k-points, light settings) to 99 s (48 k-points) on 4 vCPUs (Intel Xeon), summing to 5.3 min.", "r²SCAN+rVV10 single point, 14 runs (spin-polarised, light settings): from 13 s (12 atoms, 36 k-points) to 44 s (12 atoms, 72 k-points) on 16 vCPUs (Intel Xeon), summing to 5.4 min.", "r²SCAN+rVV10 relaxation, 5 runs (spin-polarised): from 25 s (6 atoms, 60 k-points, 2 steps) to 2.9 min (6 atoms, 48 k-points, 17 steps) on 16 vCPUs (Intel Xeon), summing to 6.5 min.", "r²SCAN+rVV10 single point with band energies, 3 runs (12 atoms, spin-polarised): from 24 s (18 k-points, bands at 13 k-points) to 81 s (120 k-points, bands at 116 k-points) on 16 vCPUs (Intel Xeon), summing to 2.6 min.", "r²SCAN+rVV10+SOC single point with band energies (12 atoms, 18 k-points, bands at 13 k-points): 1.9 min on 16 vCPUs (Intel Xeon).", "Together these used 4.7 vCPU-hours."]}}